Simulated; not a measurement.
{"formula": "YAg2Sn3Se6", "space_group": "C2/m", "property": "optical response and colour of a metal", "method": {"name": "r²SCAN+rVV10", "program": "dft", "known_error": "In our tests on 21 metals, its reflectance near 633 nm missed the measured one by 4 percentage points in the median, but by 19 to 28 in copper, TiN and AuAl₂, and in an earlier test by 38 in VN."}, "notes": ["The spectrum is that of independent particles, without local fields or spin–orbit coupling. The free electrons' damping isn't calculated, but taken as 0.1 eV. The transitions between bands are smeared by 0.1 eV, and their lifetimes, which would smooth peaks and dips, are left out.", "A reflectance is a flat surface's at normal incidence, and the colour is that of its mirror reflection in daylight. They and ε are means over polarisations. The film is free-standing and has that mean ε, and the sunlight is AM1.5G. The sphere is far smaller than the wavelength, and a value for a range is a mean over photon energy.", "The lowest plasmon is taken as the first energy at which ε₁ rises through zero with an ε₂ under 2, or under 5 if that zero is sharp. The strongest peak of energy loss can lie far higher. Over 8 eV ε₁ often grazes zero, so the plasmon can be many eV wide, and another zero could have counted. Its energy hasn't been tested against measurement."], "structure": {"cell": {"a": 7.054, "b": 12.281, "c": 7.205, "beta": 108.93}, "sites": [["Ag", "4g", 0, 0.3301, 0], ["Y", "2a", 0, 0, 0], ["Sn", "2d", 0, 0.5, 0.5], ["Sn", "4h", 0, 0.1628, 0.5], ["Se", "4i", 0.2481, 0, 0.7544], ["Se", "8j", 0.2465, 0.1642, 0.2379]], "relaxed_in": "r²SCAN+rVV10", "starting_structure": "a calculated one from the Alexandria database"}, "values": {"unscreened_plasma_energy_of_free_electrons_eV": 2.41, "least_unscreened_plasma_energy_over_polarisations_eV": 2.31, "polarisation_of_plasmon_and_onset": "none, as they are those of the mean ε", "lowest_plasmon_eV": 15.37, "interband_onset_eV": null, "reflectance_percent": {"450 nm": 46, "550 nm": 42, "633 nm": 38, "650 nm": 37}, "permittivity_at_633_nm": {"ε1": 15, "ε2": 7.4}, "interband_ε2": {"0.5 eV": 22, "0.75 eV": 8.5, "1 eV": 2.3, "1.25 eV": 2.7, "1.5 eV": 4.1, "2 eV": 7.6, "3 eV": 17, "5 eV": 8.9}, "colour_CIELAB": {"L*": 70, "a*": -2, "b*": -5, "C*": 5}, "sunlight_absorbed_by_an_opaque_piece_percent": 62, "daylight_through_a_10_nm_film_percent": 33, "width_of_hyperbolic_range_eV": 0.0, "absorption_of_a_small_sphere_in_water_um2_per_um3": {"400 to 700 nm": 6.7, "700 to 1350 nm": 3.3}, "mean_interband_ε2_from_800_to_2500_nm": 6.2}, "ground_state": {"method": "r²SCAN+rVV10", "program": "dft", "energy_above_hull_meV_per_atom": 60, "magnetic_order": "none"}, "notes_on_the_results": {"notes": ["The free electrons' plasma energy is 2.41 eV (2.5 at 22° from c, 2.4 along b and 2.3 at 41° from a). The mean ε₁ first rises through zero at 0.89 eV, but with an ε₂ of 5.2 that is too damped to count as a plasmon. The lowest zero that is sharp, or has little loss, is the plasmon at 15.37 eV.", "Up to 8 eV, the mean ε₂ of the transitions between bands has a local peak of 20 at 3.5 eV. It is already over 1 at 0.3 eV, the lowest energy that is looked at, so no onset is given. A clear window, in which it stays under 1 just above the plasmon, is looked for only where the plasmon lies under 5 eV.", "At 633 nm, depending on the polarisation, the reflectance runs from 35 to 43%, a contrast of 8 points.", "Between 0.5 and 5 eV, a small sphere of it in water absorbs with its most prominent peak at 0.92 eV, where its cross-section for each volume is 9.8 μm² per μm³ and ε is −2.8 + 5.7i for the polarisation that absorbs most. By 5 eV that cross-section has risen further, to 60. The sphere's plasmon needs ε₁ near −3.5 and a small ε₂.", "From 0.78 eV to 0.98 eV, ε₁ is negative for one polarisation and positive for another, and that is the widest of several such stretches. But to count as hyperbolic it has to be larger in size than ε₂ in both, and no such range is 0.05 eV wide. Within that stretch it comes nearest at 0.87 eV, where ε is −5.1 + 7.6i at 50° from c and 2.6 + 3.3i at 32° from a.", "The remaining notes are on the crystal's structure and ground state.", "The ground state's Fermi level lies about 0.7 eV below a gap of about 0.4 eV, with 1 hole between them for every 12 atoms."]}, "run_times": {"this_property": ["r²SCAN+rVV10 single point with independent-particle optics (12 atoms, 6×6×6 k-mesh, 181 bands, k·p interpolation between the k-points): 35 s on 16 vCPUs (AMD EPYC)."]}}